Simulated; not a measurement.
{"formula": "CaC6", "space_group": "R-3m", "property": "phonon-limited electrical resistivity", "method": {"name": "Harmonic phonons and their coupling to the electrons by linear response in r²SCAN, without spin–orbit coupling, and then the Boltzmann equation, whose result our own script scales to the converged plasma energy", "program": "dft", "known_error": "In our tests it gave 0.35 to 1.6 times the measured resistivities of 37 compounds, and typically 0.85 times."}, "notes": ["The mesh of phonons stands for a supercell 13 Å wide. The electrons' smearing of 0.4 eV, with which the phonons were calculated, can hide a weak charge-density wave. For the sums over the Fermi surface, the phonons and their coupling were interpolated onto a much denser mesh.", "The resistivity that is given without an axis is the inverse of the conductivity's mean over directions, the mean free path is a mean too, and the plasma energy a root mean square.", "In our tests on 20 superconductors, λ in r²SCAN was typically 1.5 times the value inferred from experiment."], "caution": "Some of these results are doubtful; see the notes after them.", "structure": {"cell": {"a": 4.329, "c": 13.371}, "sites": [["Ca", "3a", 0, 0, 0], ["C", "18g", 0.3332, 0, 0.5]], "relaxed_in": "r²SCAN", "starting_structure": "a calculated one from the Materials Cloud three-dimensional crystals database, as copied in the data set Massive Atomic Diversity"}, "values": {"resistivity_300K_microohm_cm": 18, "resistivity_by_axis_300K_microohm_cm": {"a": 13, "c": 59}, "resistivity_rise_300K_percent_per_K": 0.44, "resistivity_77K_microohm_cm": 2.3, "resistivity_of_8nm_wire_along_best_of_three_axes_300K_microohm_cm": 23, "current_weighted_mean_free_path_300K_nm": 7.5, "drude_lifetime_300K_fs": 7.3, "electronic_thermal_conductivity_by_wiedemann_franz_300K_W_per_m_K": 41, "plasma_energy_eV": 6.1, "plasma_energy_by_axis_eV": {"a": 7.1, "c": 3.4}, "root_mean_square_fermi_speed_1e6_m_per_s": 0.86, "states_of_both_spins_at_fermi_level_per_eV_per_atom": 0.2, "electron_phonon_coupling_lambda": 0.85, "transport_electron_phonon_coupling": 0.89, "phonon_energy_below_which_half_of_the_transport_coupling_lies_meV": 26, "phonon_energy_below_which_half_of_the_resistivity_at_77K_lies_meV": 12}, "measured": ["Measured: electron–phonon coupling constant 0.6 (by McMillan's formula, McMillan formula).", "Measured: electron–phonon coupling constant 0.7 (specific heat).", "Measured: resistivity 46 μΩ cm (in the basal plane, 300 K, dc four-probe)."], "ground_state": {"method": "r²SCAN", "program": "dft", "energy_above_hull_meV_per_atom": 37, "magnetic_order": "none"}, "notes_on_the_results": {"notes": ["In μΩ cm, the resistivity is 1207 times the transport coupling, λ_tr, over the square of the plasma energy in eV, times 0.74 for how fully 300 K excites the phonons, and times 0.84 for the rest: the current favours the states that scatter least, and the bands change within kT of the Fermi level. The rise with temperature and the value at 77 K are by Ziman's formula, which at 77 K lay 10 to 80% above the full Boltzmann equation in our tests.", "The wire is a square one along a, the best of three directions at right angles, whose walls scatter every electron diffusely. Wires in other directions may differ: in our two tests on cubic metals, they gave up to 7% more in NiAl, and about twice as much in ReO₃.", "The mean free path isn't scaled to the converged plasma energy, and its convergence with the mesh for the Fermi surface wasn't checked. With an eighth of the points on the mesh for the Fermi surface, the resistivity comes out 2% lower, and changes by up to 2% along single directions, and the wire's differs by under 1%. The full mesh's density of states is within 3% of the converged one. The phonons' own mesh wasn't refined. The phonons were calculated directly at none of the wavevectors that would double the primitive cell, so an instability there could be missed."]}, "run_times": {"this_property": ["r²SCAN single point, 2 runs (7 atoms): 2 s (162 k-points) and 7 s (1,600 k-points) on 4 vCPUs (Intel Xeon).", "r²SCAN relaxation (7 atoms, 675 k-points, 4 steps): 10 s on 16 vCPUs (AMD EPYC).", "r²SCAN DFPT electron–phonon coupling with its ground state, Boltzmann resistivity and Eliashberg equations (7 atoms, 675 k-points, 25-point q-mesh, 5,400-point fine k- and q-mesh): 29 min on 60 vCPUs (AMD EPYC).", "Together these used 29 vCPU-hours."]}}